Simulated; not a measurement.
{"material": "amorphous SiO₂/largely crystalline HfO₂ with an oxide layer of 50% Ac and 50% Ce, at 3.6×10¹⁴ cations/cm²", "family": "thinner and thicker dipole layers between amorphous silica and largely crystalline hafnia", "design": {"dopant": "Ce", "codopant": "Ac", "share": 50, "cations": 4}, "added_cations_1e14_per_cm2": {"Ac": 1.81, "Ce": 1.81}, "method": "Learned potentials made this structure. NEP89 quenched the two films, and PET-MAD relaxed them, and then, with every mass set to 25 u, melted the middle of the stack at 5000 K, held it at 3200 K for 4.5 ps, cooled it to 1400 K in 9 ps and then to 100 K, and relaxed it. r²SCAN at 500 eV (PAW, Γ point, dipole correction) then relaxed it for up to 12 steps, towards 0.12 eV/Å. Atoms tagged 0 stayed where the potentials put them, and those tagged 2 moved as one body. The undoped stacks' and crystalline oxides' values were calculated beforehand in the DFT code, with the same PAW files. A threshold shift is the vacuum step of a blank, which is the same stack with a layer of HfO₂, less this stack's. The blank's layer has as many cations as this one. What HSE06 adds to the blank is taken from a blank with eight. No cell was tested for whether bonds still join the silica to the hafnia.", "check_against_measurements": "At this dose the method failed its check. With La, Al and Y, mean shifts from the blank were 0.165 V off, where predicting no shift gives 0.166, though the three came out in the measured order. From the stack with no layer, which wasn't the check's zero, they were 0.05 V off. The measured values were interpolated or scaled from other doses, and the other elements and quantities are unchecked at this one. No measured shift was compared for Ac. No measured shift was compared for Ce.", "limits": "There is no silicon channel, gate metal or fixed charge, and the layer was put at the interface by hand. The potentials have no explicit long-range electrostatics. PET-MAD's energies favour large dipoles more than r²SCAN's do, so it probably exaggerates differences between layers. The slab's free faces can set its gap. The melt's height is fixed by an assumed volume for each oxide, which the added thickness mostly repeats.", "note": "This is one small glass. Its step scatters from glass to glass by 0.6 to 1.2 V, depending on the layer, so only the mean of many is a prediction. A state's shares are as the DFT code divides it among the atoms, and another division would give other shares.", "zero_of_the_shifts": "The blank only adds HfO₂ to HfO₂, which should shift nothing, yet its vacuum step lies 0.21 ± 0.05 V from that of the stack with no layer, for an unknown cause. So the zero of these shifts is unsure by about that much, and those from the blank were mostly more negative than the measured ones.", "threshold_shift_of_all_cells_V": {"mean": -0.385, "standard_error": 0.079, "cells": 124, "mean_from_the_stack_with_no_layer": -0.179}, "r2SCAN": {"vacuum_step_hafnia_less_silica_eV": -0.533, "slab_gap_eV": 0.926, "highest_filled_state_shares": {"O": 0.95, "Si": 0.01, "Hf": 0.02, "Ce": 0.0, "Ac": 0.02}, "lowest_empty_state_shares": {"O": 0.03, "Si": 0.0, "Hf": 0.0, "Ce": 0.97, "Ac": 0.0}, "threshold_shift_V": -0.387, "largest_force_left_eV_per_angstrom": 0.103, "dopants": {"Ac": {"effective_coordination_number": 5.3, "oxygen_bond_angstrom": 2.518, "share_of_its_oxygens_on_Si": 0.5, "share_of_its_oxygens_on_Hf": 0.58}, "Ce": {"effective_coordination_number": 4.17, "oxygen_bond_angstrom": 2.177, "share_of_its_oxygens_on_Si": 0.9, "share_of_its_oxygens_on_Hf": 0.3}}, "Si_O_Si_bridges": 43, "oxygens_on_one_Si": 11, "O_O_bonds": 0}, "structure_from_the_learned_potentials": {"cell_angstrom": [10.5, 10.5, 28.0], "elements": "O Si O Si O O O O O O Si O Si O O O O Si O Si O O O Si O O Si O O O O Si Si Si O O Si O Si O O O O O O O Si Si Si O Si O Si Si O Si O O O O Si O Si Si O O O O O O Si O O Hf O O Hf Hf Hf Hf O Hf O O Hf O Hf Hf Hf Hf O Hf O O O Hf O O Hf Hf O O O O O O O O O O O Hf Hf O O O O O Hf O Hf Hf O Hf Hf O O O Hf O O O O O O O Hf O O O O O O O O Ce O Ac O Ac O Ce O O O", "tags": "01110011101001001010010001100110000011100011000111010000011110111111101121121222211212222111122112211222212212121121222121121112222112111112121111111111111", "positions_angstrom": [[3.092, 1.121, 7.642], [9.64, 7.844, 12.09], [5.329, 5.392, 9.905], [5.702, 9.495, 10.707], [2.183, 6.984, 5.851], [3.866, 6.94, 7.892], [1.426, 2.252, 9.56], [10.066, 7.446, 10.562], [6.175, 2.561, 13.006], [9.058, 6.115, 8.56], [3.403, 10.352, 11.047], [5.565, 9.463, 7.484], [1.804, 0.98, 8.608], [0.558, 5.131, 9.993], [3.583, 2.873, 5.828], [0.832, 9.074, 6.49], [8.679, 0.982, 10.164], [8.568, 6.41, 7.05], [2.294, 10.37, 9.759], [7.041, 9.083, 8.045], [3.903, 4.361, 8.125], [3.016, 7.101, 13.8], [1.005, 6.893, 8.163], [4.42, 4.039, 6.611], [9.868, 6.897, 6.16], [6.405, 9.308, 12.155], [9.277, 0.503, 11.633], [9.535, 0.22, 5.482], [8.294, 2.97, 8.111], [5.023, 0.525, 10.71], [4.216, 8.869, 10.587], [8.001, 0.454, 6.014], [0.483, 0.132, 6.216], [3.167, 1.306, 6.037], [6.786, 10.088, 5.276], [8.024, 4.979, 6.427], [4.581, 5.909, 11.305], [6.911, 1.342, 15.144], [7.536, 2.023, 13.812], [7.524, 7.674, 7.292], [7.779, 2.079, 5.836], [0.487, 0.898, 7.663], [6.843, 9.038, 9.642], [9.683, 5.349, 12.301], [7.997, 10.326, 7.543], [5.934, 3.531, 6.818], [3.774, 6.914, 6.247], [8.26, 2.507, 9.688], [1.422, 2.067, 11.191], [2.949, 1.564, 11.533], [7.532, 3.424, 6.759], [8.159, 7.42, 12.846], [3.947, 5.738, 8.998], [5.308, 9.598, 5.887], [4.627, 8.132, 5.536], [0.841, 7.464, 6.639], [4.285, 0.281, 5.469], [6.71, 2.738, 10.096], [3.302, 9.923, 12.697], [9.405, 9.42, 11.846], [1.455, 7.1, 14.313], [4.343, 5.45, 5.783], [10.445, 6.449, 9.339], [6.566, 7.88, 12.913], [9.225, 3.419, 10.585], [1.073, 3.484, 11.875], [0.317, 1.024, 11.73], [3.197, 6.188, 10.399], [1.057, 5.662, 14.983], [1.712, 0.873, 5.405], [10.349, 4.38, 11.248], [8.281, 0.992, 12.793], [3.725, 3.208, 20.717], [6.56, 8.386, 17.405], [6.697, 5.113, 15.29], [8.926, 8.454, 22.672], [1.164, 8.7, 17.326], [10.222, 3.203, 22.3], [2.311, 8.455, 21.199], [4.974, 3.203, 22.301], [6.446, 10.203, 20.909], [6.724, 1.639, 17.095], [8.001, 6.772, 17.073], [8.975, 6.702, 20.714], [9.098, 10.292, 18.6], [8.925, 1.456, 22.671], [10.222, 6.702, 22.299], [10.224, 10.202, 22.3], [7.559, 1.453, 21.196], [1.357, 4.985, 17.303], [10.392, 4.982, 18.804], [4.026, 3.165, 18.524], [8.597, 3.165, 14.105], [8.974, 10.202, 20.714], [3.676, 8.456, 22.675], [6.663, 4.97, 17.362], [5.838, 7.919, 14.356], [3.676, 4.96, 22.676], [2.31, 4.956, 21.2], [3.996, 6.607, 18.563], [5.437, 6.667, 17.04], [0.866, 4.953, 22.722], [3.676, 1.456, 22.674], [8.926, 4.955, 22.672], [1.197, 6.705, 20.911], [0.168, 3.23, 16.994], [8.976, 3.204, 20.713], [6.119, 8.452, 22.72], [0.02, 10.388, 17.045], [6.448, 3.203, 20.911], [0.324, 6.818, 17.206], [4.974, 10.202, 22.301], [1.284, 1.545, 17.497], [2.651, 3.185, 17.045], [6.118, 1.453, 22.722], [5.126, 8.441, 18.856], [1.197, 3.204, 20.912], [1.197, 10.205, 20.912], [7.56, 4.953, 21.196], [7.83, 1.525, 18.997], [2.309, 1.455, 21.2], [9.302, 6.767, 18.633], [7.797, 8.435, 19.075], [7.559, 8.454, 21.197], [3.962, 10.117, 18.436], [10.376, 1.52, 18.935], [5.394, 3.326, 16.935], [3.725, 10.204, 20.716], [4.973, 6.702, 22.3], [6.446, 6.703, 20.909], [3.726, 6.706, 20.716], [5.127, 4.916, 18.838], [5.102, 1.3, 18.391], [0.868, 8.454, 22.724], [7.956, 3.285, 17.099], [2.56, 4.946, 19.04], [9.279, 3.265, 18.627], [4.981, 9.569, 16.587], [7.878, 4.99, 19.059], [0.868, 1.453, 22.724], [2.98, 6.195, 16.859], [6.118, 4.952, 22.722], [2.559, 8.421, 18.841], [2.61, 1.451, 19.051], [1.611, 8.397, 15.332], [3.807, 9.227, 14.619], [4.313, 4.702, 12.353], [4.46, 5.399, 14.873], [10.277, 8.6, 18.849], [8.992, 5.308, 14.544], [5.657, 6.848, 12.034], [5.081, 2.803, 11.315], [2.55, 10.383, 16.95], [0.28, 7.568, 13.238], [7.611, 10.18, 17.191]]}, "structure_after_r2SCAN": {"cell_angstrom": [10.5, 10.5, 28.0], "elements": "O Si O Si O O O O O O Si O Si O O O O Si O Si O O O Si O O Si O O O O Si Si Si O O Si O Si O O O O O O O Si Si Si O Si O Si Si O Si O O O O Si O Si Si O O O O O O Si O O Hf O O Hf Hf Hf Hf O Hf O O Hf O Hf Hf Hf Hf O Hf O O O Hf O O Hf Hf O O O O O O O O O O O Hf Hf O O O O O Hf O Hf Hf O Hf Hf O O O Hf O O O O O O O Hf O O O O O O O O Ce O Ac O Ac O Ce O O O", "tags": "01110011101001001010010001100110000011100011000111010000011110111111101121121222211212222111122112211222212212121121222121121112222112111112121111111111111", "positions_angstrom": [[3.092, 1.121, 7.642], [9.61, 7.784, 11.972], [5.327, 5.469, 9.921], [5.652, 9.482, 10.632], [2.183, 6.984, 5.851], [3.866, 6.94, 7.892], [1.429, 2.256, 9.55], [10.121, 7.482, 10.456], [6.057, 2.588, 12.639], [9.058, 6.115, 8.56], [3.36, 10.316, 10.942], [5.565, 9.463, 7.484], [1.804, 0.98, 8.608], [0.547, 5.065, 9.923], [3.583, 2.873, 5.828], [0.832, 9.074, 6.49], [8.761, 0.954, 10.032], [8.568, 6.41, 7.05], [2.24, 10.328, 9.702], [7.041, 9.083, 8.045], [3.903, 4.361, 8.125], [3.034, 7.06, 13.503], [1.005, 6.893, 8.163], [4.42, 4.039, 6.611], [9.868, 6.897, 6.16], [6.305, 9.313, 12.096], [9.255, 0.445, 11.524], [9.535, 0.22, 5.482], [8.294, 2.97, 8.111], [4.952, 0.499, 10.581], [4.184, 8.823, 10.494], [8.001, 0.454, 6.014], [0.483, 0.132, 6.216], [3.167, 1.306, 6.037], [6.786, 10.088, 5.276], [8.024, 4.979, 6.427], [4.513, 5.964, 11.32], [6.704, 1.524, 14.804], [7.411, 2.084, 13.47], [7.524, 7.674, 7.292], [7.779, 2.079, 5.836], [0.487, 0.898, 7.663], [6.845, 9.024, 9.634], [9.688, 5.487, 12.15], [7.997, 10.326, 7.543], [5.934, 3.531, 6.818], [3.774, 6.914, 6.247], [8.271, 2.468, 9.654], [1.375, 2.054, 11.182], [2.915, 1.562, 11.47], [7.532, 3.424, 6.759], [8.116, 7.401, 12.721], [3.947, 5.738, 8.998], [5.308, 9.598, 5.887], [4.627, 8.132, 5.536], [0.841, 7.464, 6.639], [4.285, 0.281, 5.469], [6.686, 2.6, 9.954], [3.195, 9.9, 12.543], [9.337, 9.371, 11.739], [1.492, 7.135, 14.063], [4.343, 5.45, 5.783], [10.459, 6.415, 9.307], [6.576, 7.927, 12.903], [9.152, 3.418, 10.595], [1.003, 3.468, 11.868], [0.285, 0.988, 11.704], [3.152, 6.198, 10.364], [1.11, 5.693, 14.724], [1.712, 0.873, 5.405], [10.307, 4.382, 11.202], [8.157, 0.942, 12.584], [3.612, 3.476, 20.264], [6.482, 8.614, 16.864], [6.483, 5.273, 14.903], [8.813, 8.722, 22.219], [1.068, 8.953, 16.931], [10.11, 3.471, 21.847], [2.198, 8.724, 20.746], [4.862, 3.472, 21.849], [6.333, 10.472, 20.457], [6.608, 1.897, 16.738], [7.908, 6.969, 16.6], [8.862, 6.971, 20.261], [8.993, 10.531, 18.145], [8.812, 1.724, 22.219], [10.109, 6.971, 21.847], [10.111, 10.471, 21.848], [7.446, 1.722, 20.743], [1.253, 5.253, 16.899], [10.28, 5.248, 18.37], [3.883, 3.431, 18.118], [8.49, 3.216, 13.682], [8.862, 10.471, 20.262], [3.564, 8.725, 22.222], [6.524, 5.251, 16.964], [6.06, 8.238, 14.395], [3.563, 5.228, 22.223], [2.197, 5.225, 20.747], [3.92, 6.886, 18.156], [5.33, 6.917, 16.665], [0.754, 5.222, 22.269], [3.563, 1.725, 22.222], [8.813, 5.223, 22.22], [1.084, 6.974, 20.458], [0.057, 3.505, 16.539], [8.863, 3.472, 20.261], [6.006, 8.721, 22.267], [-0.095, 10.62, 16.581], [6.335, 3.471, 20.458], [0.19, 7.082, 16.748], [4.861, 10.471, 21.848], [1.158, 1.792, 17.025], [2.586, 3.48, 16.534], [6.005, 1.722, 22.27], [5.046, 8.736, 18.381], [1.084, 3.472, 20.46], [1.084, 10.474, 20.459], [7.448, 5.222, 20.744], [7.732, 1.796, 18.557], [2.196, 1.723, 20.748], [9.184, 7.031, 18.187], [7.7, 8.662, 18.581], [7.446, 8.722, 20.744], [3.853, 10.376, 18.052], [10.263, 1.771, 18.454], [5.267, 3.561, 16.551], [3.612, 10.473, 20.264], [4.86, 6.971, 21.847], [6.333, 6.971, 20.457], [3.613, 6.975, 20.263], [5.014, 5.161, 18.439], [4.981, 1.552, 17.995], [0.755, 8.722, 22.271], [7.853, 3.56, 16.645], [2.46, 5.166, 18.616], [9.174, 3.531, 18.182], [4.843, 9.838, 16.163], [7.778, 5.255, 18.622], [0.755, 1.721, 22.271], [2.89, 6.459, 16.492], [6.005, 5.221, 22.269], [2.458, 8.675, 18.437], [2.472, 1.765, 18.592], [1.706, 8.483, 15.012], [3.858, 9.143, 14.386], [4.219, 4.633, 12.185], [4.156, 5.011, 14.654], [10.185, 8.861, 18.43], [8.9, 5.294, 14.429], [5.529, 6.871, 12.182], [4.952, 2.83, 10.981], [2.431, 10.619, 16.573], [0.272, 7.626, 13.1], [7.494, 10.445, 16.767]]}, "run_times": ["melt and quench of 2 cells with the learned potential PET-MAD, 64 runs (155 atoms): 1,849 to 4,348 s each on 4 vCPUs (AMD EPYC, Intel Xeon).", "r²SCAN relaxation, 128 runs (155 atoms): 403 to 8,822 s each on 16 vCPUs (AMD EPYC, Intel Xeon).", "HSE06 single point, 4 runs (155 atoms): 722 to 1,228 s each on 16 vCPUs (AMD EPYC, Intel Xeon)."]}